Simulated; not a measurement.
{"conductor": "Hf (hcp)", "boundary": "(10-12)[1-210] symmetric tilt boundary", "disorientation_deg": 85, "series": ["The resistance of grain boundaries in Hf (hcp): symmetric tilt about [1-210]", "The resistance of grain boundaries in Hf (hcp): twins by 180° about the boundary's normal", "The resistance of the (10-12)[1-210] symmetric tilt boundary in hcp conductors"], "method": "Landauer transmission at zero bias between two semi-infinite perfect crystals, from plane-wave PAW DFT in our DFT code, in r²SCAN, PBEsol, LAK (the meta-GGA of Lebeda, Aschebrock and Kümmel) and PBEsol+SOC (with spin–orbit coupling), all on one structure. The junction's potential comes from a slab of 54 atoms, with about 15 Å or more of each crystal, k-points that span 38 Å or more, a Gaussian smearing of 0.1 eV and no search for lower electronic states. Each crystal's potential comes from a bulk run of its own. The plane waves fade out smoothly around 330 eV in r²SCAN, 300 eV in PBEsol, 570 eV in LAK and 300 eV in PBEsol+SOC. The conductance per area, G, is averaged over the electrons' energies at 300 K, with the atoms at rest, and is summed over 885 inequivalent k-points in r²SCAN, which the program refined. With G₁ and G₂ the perfect crystals' ballistic conductances, the specific resistance is 1/G − (1/G₁ + 1/G₂)/2, a formula that takes the arriving electrons' directions to be randomised. 1 fΩ m² is 10⁻¹⁵ Ω m². In r²SCAN, PBEsol, LAK and PBEsol+SOC we left out the program's second self-consistent run, at 300 K and on refined k-points.", "structure_found_by": "The clean boundary is flat, ordered and at 0 K. 6,476 trials on interatomic potentials, ranked by the learned potential PET-MAD, proposed its forms. r²SCAN relaxed the best in a periodic bicrystal, whose boundaries are about 15 Å apart, and this is the lowest that ended soundly, or the simplest that ties with it. It was then set between two perfect crystals at r²SCAN's lattice, which were held at the offset of that bicrystal's grains, and r²SCAN relaxed the 20 Å between them again, in a slab with about 7 Å or more of each.", "tests": "On 15 ordered grain boundaries in 11 conductors, 25 Å of each crystal in the slab changed the resistance by at most 0.5%. Relaxing a region about 10 Å thicker around each of those boundaries changed its resistance by at most 2%. As a second code, SIESTA with TBtrans repeated 200 of our smaller ordered boundaries in PBEsol, on the same structures and by the same formula. Of those, 95 had a guest, and 183 were drawn at random. It gave no result on 2 more. Our DFT code's whole resistance differed from SIESTA's by a median 1.3%, and by at most 20%.", "lab_check": "This method missed its lab check. As a share of what measured polycrystals show for each boundary crossed, which is itself uncertain by up to twofold, the median resistance of clean coincidence boundaries was about 90% in Al, 20% in Cu and 20% in Ni. Against less certain measurements it was about 50% in Au and 80% in Mo. Aluminium's coherent twin resisted 9 times as much as in its one measurement, in each of two programs. Earlier studies by this method missed too, as real boundaries in bulk metals resisted more than the calculated ones.", "results": {"r²SCAN": {"specific_resistance_fOhm_m2": 1.04, "conductance_per_fOhm_m2": 0.35, "perfect_crystal's_ballistic_conductance_per_fOhm_m2": 0.55, "percent_of_channels_reflected": 36.4, "program's_estimate_of_the_k_sum's_error_in_the_conductance_percent": 0.4}, "PBEsol": {"specific_resistance_fOhm_m2": 1.07, "conductance_per_fOhm_m2": 0.3515, "perfect_crystal's_ballistic_conductance_per_fOhm_m2": 0.565, "percent_of_channels_reflected": 37.8, "program's_estimate_of_the_k_sum's_error_in_the_conductance_percent": 0.5}, "LAK": {"specific_resistance_fOhm_m2": 1.05, "conductance_per_fOhm_m2": 0.3432, "perfect_crystal's_ballistic_conductance_per_fOhm_m2": 0.535, "percent_of_channels_reflected": 35.9, "program's_estimate_of_the_k_sum's_error_in_the_conductance_percent": 0.5}, "PBEsol+SOC": {"specific_resistance_fOhm_m2": 1.15, "conductance_per_fOhm_m2": 0.339, "perfect_crystal's_ballistic_conductance_per_fOhm_m2": 0.555, "percent_of_channels_reflected": 39.0, "program's_estimate_of_the_k_sum's_error_in_the_conductance_percent": 0.6}}, "range_across_methods_as_percent_of_their_mean": 10.2, "resistivity_that_one_such_boundary_across_a_line_every_10_nm_would_add_uOhm_cm": {"r²SCAN": 10.4, "PBEsol": 10.7, "LAK": 10.5, "PBEsol+SOC": 11.5}, "copper_calculated_likewise": {"boundary": "Σ5 (210)[001] symmetric tilt boundary", "specific_resistance_fOhm_m2": {"r²SCAN": 0.142, "PBEsol": 0.14, "LAK": 0.146}, "this_boundary's_over_that": {"r²SCAN": 7.3, "PBEsol": 7.6, "LAK": 7.2}}, "the_boundary": {"about": "In r²SCAN, for the clean boundary in the periodic bicrystal. A bond joins atoms within 3.84 Å. An atom is disturbed if its neighbours lie, as a root mean square, over a tenth of the shortest bond from their places in either grain.", "lattice_constants_A": [3.198, 3.198, 5.047], "energy_J_m2": 0.455, "excess_volume_A3_per_A2": -0.03, "repeat's_area_A2": 24.0, "the_boundary's_plane_is": "a mirror", "disturbed_atoms_per_nm2": 8.3, "net_bonds_missing_per_nm2": 0.0, "shortest_distances_A": {"bicrystal": {"Hf–Hf": 3.0}, "bulk": {"Hf–Hf": 3.13}}}, "its_electrons": {"method": "r²SCAN", "percent_reflected_at_0.15_eV_below_the_Fermi_level_at_it_and_0.15_eV_above": [39, 36, 39]}, "structure": {"repeat_in_the_plane_A": [[3.1985, 0.0, 0.0], [0.0, 7.4939, 0.0]], "lower_crystal": {"fills_the_heights_below_A": 4.651, "vectors_A": [[-3.1985, 0.0, 0.0], [0.0, -7.4939, 0.0], [1.5992, 2.0477, 1.8653]], "atoms_A": [["Hf", 1.599, 1.532, 7.138], ["Hf", 3.198, 3.914, 5.895]]}, "atoms_between_A": [["Hf", 0.0, 6.987, 5.267], ["Hf", 0.0, 3.914, 5.893], ["Hf", 1.599, 1.537, 7.141], ["Hf", 1.599, 5.965, 7.755], ["Hf", 0.0, 3.603, 8.995], ["Hf", 0.0, 0.489, 9.621], ["Hf", 1.599, 5.617, 10.915], ["Hf", 1.599, 2.559, 11.448], ["Hf", 0.0, 0.252, 12.681], ["Hf", 0.0, 4.392, 13.354], ["Hf", 1.599, 2.105, 14.898], ["Hf", 1.599, 6.514, 14.898], ["Hf", 0.0, 4.392, 16.442], ["Hf", 0.0, 0.252, 17.115], ["Hf", 1.599, 2.559, 18.348], ["Hf", 1.599, 5.617, 18.881], ["Hf", 0.0, 0.489, 20.175], ["Hf", 0.0, 3.603, 20.8], ["Hf", 1.599, 5.965, 22.04], ["Hf", 1.599, 1.537, 22.655], ["Hf", 0.0, 3.914, 23.903], ["Hf", 0.0, 6.987, 24.528]], "upper_crystal": {"fills_the_heights_above_A": 25.145, "vectors_A": [[3.1985, 0.0, 0.0], [0.0, 7.4939, 0.0], [-1.5992, -2.0477, 1.8653]], "atoms_A": [["Hf", 1.599, 5.962, 22.036], ["Hf", 0.0, 3.58, 20.792]]}}, "run_times": ["r²SCAN relaxation between two leads, in our DFT code (38 atoms): 122 s on 16 vCPUs (Intel Xeon).", "r²SCAN transmission in our DFT code (54 atoms): 406 s on 16 vCPUs (AMD EPYC).", "PBEsol transmission in our DFT code (54 atoms): 465 s on 16 vCPUs (AMD EPYC).", "LAK transmission in our DFT code (54 atoms): 1,122 s on 16 vCPUs (Intel Xeon).", "PBEsol+SOC transmission in our DFT code (54 atoms): 156 s on one H100."]}